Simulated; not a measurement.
{"material": "amorphous Si₅₅Ca₃₆Mg₉ oxide", "nominal_atomic_percent": {"Ca": 14.12, "Mg": 3.53, "O": 60.78, "Si": 21.57}, "how_its_cells_were_made": "The learned potential PET-MAD-S 1.6 cooled 6 melts of about 100 atoms (starting temperature 3500 to 4100 K) at 76 to 91 K/ps, with its pressure corrected to DFT's, to 45% of their starting temperature, and then to 300 K in a few ps. VASP, in r²SCAN+rVV10 without spin, then relaxed each glass's atoms and volume at 0 K. Springs kept the hot anions from pairing. So fast a quench leaves more disorder than a real glass has, and the composition may really crystallise or unmix.", "cells": 6, "density": {"method": "The volume that VASP's r²SCAN+rVV10 gave after the learned potential's quench.", "known_error": "It was 4% from the measured density (root mean square) in 45 oxide glasses and dense films.", "g_per_cm3": 2.75}, "thermal_conductivity": {"method": "Calculated by the harmonic theory of Allen and Feldman, in r²SCAN+rVV10 without spin, by our plane-wave PAW DFT code. That relaxed each cell's atoms again at its volume, to 0.003 eV/Å, and found its force constants by perturbation theory, at 500 eV and Γ. They were interpolated to 4×4×4 wavevectors, with the long-ranged forces of the Born charges. A mode's diffusivity sums its couplings to the others by the heat flux, and we gave that sum's delta function a Gaussian's standard deviation of 1.3 meV, which is four spacings of the lower half of the modes. The modes have Bose–Einstein statistics, and the structure is frozen at every temperature. Anharmonicity, the long free paths of sound waves, any electrons' heat and a film's interfaces are left out.", "known_error": "It usually reads low, and it failed its check on films. For about 55 bulk oxide glasses at room temperature, it gave a median 0.8 of the measured value, and 0.65 to 1.1 for eight in ten. About a quarter of those were measured as diffusivities, which we multiplied by our own heat capacities. For 19 oxide and nitride films the median was 0.8 too, but that range was 0.5 to 1.6, and it predicted the changes between one laboratory's films no better than assuming none. In–Zn and In–Ga–Zn oxides read 0.45 to 0.75, and no oxide of Hf or Zr could be checked. Other temperatures are nearly unchecked, and the cold values can be much lower still, as Si₃N₄'s was at 100 K.", "numerical_tests": "In tests on three to fourteen oxide cells each, other k-points, a higher cutoff or HSE06 moved the value at 300 K by under 2%. Twice the atoms moved Al₂O₃'s by 2%, and SiO₂'s by −1 ± 8%. VASP's force constants, with our own sum, agreed within 3% in two cells.", "cautions": ["Some of these results are doubtful; see the notes after them."], "at_300_k_w_per_m_k": 0.831, "its_standard_error_over_the_cells": 0.01, "by_cell_at_300_k_w_per_m_k": {"1": 0.874, "2": 0.776, "3": 0.863, "4": 0.827, "5": 0.829, "6": 0.821}, "thermal_diffusivity_at_300_k_mm2_per_s": 0.407, "by_temperature_w_per_m_k": {"100 K": 0.454, "150 K": 0.613, "200 K": 0.714, "250 K": 0.782, "300 K": 0.831, "400 K": 0.896, "500 K": 0.936, "600 K": 0.961}, "notes_on_the_results": {"cautions": ["In cell 1, some interpolated modes away from Γ are imaginary, and are left out."]}}, "minimum_thermal_conductivity": {"method": "Cahill and Pohl's formula, for comparison, with the speeds of sound from Voigt's averages of VASP's r²SCAN+rVV10 elastic constants. For those a learned potential proposed how the ions follow a strain.", "known_error": "For about 75 oxides and nitrides, the value at 300 K was a median 1.0 times the measured one, and 0.7 to 1.6 for eight in ten. Such cells' Young's moduli average about a fifth under the measured ones, so the speeds are probably a tenth low.", "longitudinal_and_transverse_speeds_km_per_s": [5.82, 3.22], "at_300_k_w_per_m_k": 1.0, "at_high_temperature_w_per_m_k": 1.2}, "thermodynamics": {"method": "Our harmonic sums over the same r²SCAN+rVV10 modes of our DFT code, at constant volume.", "known_error": "They weren't checked against measurements. They leave out anharmonicity, expansion, the glass transition and the configurational entropy.", "heat_capacity_j_per_g_k": {"100 K": 0.291, "150 K": 0.447, "200 K": 0.57, "250 K": 0.666, "300 K": 0.743, "400 K": 0.855, "500 K": 0.928, "600 K": 0.976}, "vibrational_entropy_at_300_k_j_per_k_and_mole_of_atoms": 16.6, "zero_point_energy_mev_per_atom": 88.2}, "vibrations": {"method": "Our sums over the same harmonic r²SCAN+rVV10 modes and Allen–Feldman diffusivities of our DFT code, with the cells pooled. A participation ratio is 1 where all atoms share a mode's energy equally.", "known_error": "They weren't checked against measurements. In four cells of various glasses, VASP's wavenumbers agreed within about 5 cm⁻¹ (root mean square). So small a cell describes the lowest band poorly, and overstates a localised mode's participation ratio.", "columns": ["per cent of the modes", "their mean diffusivity in mm²/s", "per cent of the conductivity at 300 K", "their mean participation ratio at Γ", "per cent of the infrared intensity at Γ, by the Born charges of every cell"], "by_wavenumber_per_cm": {"0 to 100": [6.3, 0.82, 19.0, 0.39, 0.7], "100 to 200": [15.9, 0.582, 32.8, 0.41, 3.2], "200 to 300": [15.8, 0.436, 22.8, 0.41, 8.1], "300 to 400": [13.2, 0.293, 11.4, 0.42, 6.8], "400 to 500": [11.9, 0.244, 7.4, 0.42, 10.2], "500 to 600": [7.9, 0.189, 3.3, 0.32, 6.6], "600 to 700": [3.8, 0.097, 0.6, 0.22, 2.5], "700 to 800": [4.3, 0.097, 0.6, 0.17, 4.2], "800 to 900": [3.0, 0.049, 0.2, 0.09, 7.4], "900 to 1000": [7.8, 0.134, 0.8, 0.17, 25.8], "1000 to 1100": [7.6, 0.204, 1.0, 0.18, 18.6], "1100 to 1200": [2.4, 0.206, 0.2, 0.09, 5.5], "1200 to 1300": [0.1, 0.108, 0.0, 0.03, 0.4]}}, "dielectric_response": {"method": "Perturbation theory in r²SCAN+rVV10 by our DFT code, on a shifted 2×2×2 mesh, with the ions' part from the harmonic modes at Γ. One soft mode can dominate that part in a cell, so these are medians over every cell.", "known_error": "These weren't themselves checked against measurements. In 356 oxide cells both constants were a median 2% above those of a method in VASP, whose static constant erred by about 25% against measured oxides. That one was 1.6 to 1.8 times too high for five of nine films with much La or Zr, and only 0.4 to 0.6 of the four highest measured constants, those of Nb₂O₅, SrTa₂O₆, LaLuO₃ and a bismuth borate.", "electronic_dielectric_constant": 2.6, "static_dielectric_constant": 7.93, "mean_born_charges_e": {"Ca": 2.35, "Mg": 1.99, "O": -1.74, "Si": 3.05}}, "run_times": ["r²SCAN+rVV10 relaxation, perturbation theory with a field and Allen–Feldman sums in our DFT code, 6 runs (97 to 102 atoms): 441 to 593 s each on 16 vCPUs (AMD EPYC, Intel Xeon)."]}